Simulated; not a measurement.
{"series": "Crystals of Hf with 2 ligands bound by 1 N, 2 ligands bound by 1 N and 1 O", "what_changes": "the ligands, or the crystal's form", "about": "These values are gathered from the members' own records, and the series may have further members that aren't given here. A pair of members is compared in the methods that have both. The methods disagree on it if two put it in opposite orders, each by more than any stated margin, and it's otherwise too close to tell if one is within that margin. Signs are counted likewise. A percentage is null where the mean size is within the margin. Agreement between methods doesn't show that they're right.", "quantities": [{"quantity": "the static energy of sublimation, in kJ/mol", "methods_and_checks": ["Plane-wave PAW DFT in VASP 6.6.1, at 520 eV, without spin–orbit coupling. rev-vdW-DF2 relaxed the crystal, with its cell and in its starting symmetry unless a mode at Γ proved clearly unstable, and the free molecule. r²SCAN-D4, r²SCAN+rVV10 and, in all but the dearest crystals, PBE0-D4 are single points on those structures. The compound is taken to stay this crystal and to evaporate whole: melting, other crystal forms, the loss of a ligand and decomposition weren't calculated, so a value doesn't show that it can be sublimed. In a check against measurements, rev-vdW-DF2 met our marks for enthalpies and temperatures, but missed our mark for changes between like compounds. They're mostly halides, carbonyls, cyclopentadienyls and β-diketonates, with no amide or alkoxide. Some vibrations, single points and gases' shapes were redone after its first scores. On 69 measured crystals the enthalpy's mean error was 13% in rev-vdW-DF2, 13% in r²SCAN-D4, 19% in r²SCAN+rVV10 and 11% in PBE0-D4, with biases of +8%, +3%, +17% and +3%. Part of that is the measurements', as two of one compound differ by 13% on average, in the 39 that have several. In rev-vdW-DF2 the change between 92 like pairs was off by 14 kJ/mol (81% of its mean size), with the right sign in 40 of the 53 changes of 10 kJ/mol or more. On 29, the kelvins at which a measured pressure is reached were off by 8%, 12%, 8% and 12%, in that order of methods, and the pressures by a mean 1.0, 1.6, 1.0 and 1.7 powers of ten. For the 16 metal-organics, hypothetical packings included, log10 of the calculated pressure over the measured one averaged +1.2, +1.9, +0.1 and +2.4, and 9 M(acac)3's entropies of sublimation were 12 to 20% too high, which r²SCAN+rVV10's high enthalpies offset. Hypothetical packings were off by 24% in 25 enthalpies and 15% in 6 temperatures, in rev-vdW-DF2. The worst temperature, ZrBr4's, was off by -44%."], "members": [{"member": "Hf(C6H6NO)2(NMe2)2 (C6H6NO is Cc1cccc([O-])n1; NMe2 is C[N-]C) in P-1, hypothetical, packed as its analogue in COD 7035135", "rev-vdW-DF2": 132.4, "r²SCAN-D4": 121.8, "r²SCAN+rVV10": 140.0, "PBE0-D4": 116.0}, {"member": "Hf(C6H10NO)2(NEt2)2 (C6H10NO is CN=C(C)C=C(C)[O-]; NEt2 is CC[N-]CC) in C2/c, hypothetical, packed as its analogue in COD 4312383", "rev-vdW-DF2": 134.9, "r²SCAN-D4": 119.8, "r²SCAN+rVV10": 140.4, "PBE0-D4": 111.3}, {"member": "Hf(C8H14NO2)2(NEt2)2 (C8H14NO2 is COCCN=C(C)C=C(C)[O-]; NEt2 is CC[N-]CC) in P2_1/c, hypothetical, packed as its analogue in COD 7028785", "rev-vdW-DF2": 158.8, "r²SCAN-D4": 138.0, "r²SCAN+rVV10": 166.1, "PBE0-D4": 125.4}, {"member": "Hf(C12H14NO)2(NMe2)2 (C12H14NO is CC([O-])=CC(C)=Nc1ccc(C)cc1; NMe2 is C[N-]C) in P2_1/c, COD 1512971", "rev-vdW-DF2": 165.9, "r²SCAN-D4": 149.8, "r²SCAN+rVV10": 176.0, "PBE0-D4": 139.7}, {"member": "Hf(C9H16NO2)2(NEt2)2 (C9H16NO2 is COCCCN=C(C)C=C(C)[O-]; NEt2 is CC[N-]CC) in C2/c, hypothetical, packed as its analogue in COD 7028786", "rev-vdW-DF2": 161.1, "r²SCAN-D4": 142.2, "r²SCAN+rVV10": 169.9, "PBE0-D4": 129.9}], "agreement": {"margin": 2.0, "all methods": {"on_each_member's_sign": {"agree": 5, "disagree": 0}, "on_each_pair's_order": {"agree": 9, "disagree": 1}}, "r²SCAN-D4 against rev-vdW-DF2": {"on_each_member's_sign": {"agree": 5, "disagree": 0}, "on_each_pair's_order": {"agree": 9, "disagree": 0, "too_close_to_tell": 1}, "mean_difference": -16.3, "mean_absolute_difference_as_percent_of_the_mean_size": 10.8, "mean_absolute_difference_in_changes_between_members_as_percent_of_their_mean_size": 26.0}, "r²SCAN+rVV10 against rev-vdW-DF2": {"on_each_member's_sign": {"agree": 5, "disagree": 0}, "on_each_pair's_order": {"agree": 9, "disagree": 0, "too_close_to_tell": 1}, "mean_difference": 7.86, "mean_absolute_difference_as_percent_of_the_mean_size": 5.2, "mean_absolute_difference_in_changes_between_members_as_percent_of_their_mean_size": 11.5}, "PBE0-D4 against rev-vdW-DF2": {"on_each_member's_sign": {"agree": 5, "disagree": 0}, "on_each_pair's_order": {"agree": 9, "disagree": 1}, "mean_difference": -26.2, "mean_absolute_difference_as_percent_of_the_mean_size": 17.4, "mean_absolute_difference_in_changes_between_members_as_percent_of_their_mean_size": 44.6}}}]}